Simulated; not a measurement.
{"film": "Ru", "face": "Ru(10-15)", "precursor": "Ru(dmpd)2", "co_reactants": ["H2O"], "abbreviations": {"dmpd": "2,4-dimethylpentadienyl, C7H11", "Hdmpd": "2,4-dimethyl-1,3-pentadiene, C7H12"}, "about": "A calculated cycle of thermal atomic layer deposition (ALD), in growth on one face of the film itself, so it says nothing of nucleation on another material. Its values are calculated, and use a measurement only where they say so. The precursor and the process may never have been tried, and volatility wasn't calculated. * marks an adsorbed species, (g) a gas and (s) a solid. Formulas show which atoms are joined, and no multiple bonds.", "caveat": "In rev-vdW-DF2's tests of this slab with Cl, CO and an adatom, a finer k-mesh than the energies' moved an energy of adsorption by up to 0.01 eV (0.6%), a wider cell (where the site was the same) by 0.01 eV (0.6%), and more held layers by 0.13 eV (7.0%), where the percentages are of those energies' mean size.", "series": ["Thermal ALD on Ru(10-15) with H2O, in which the metal's precursor changes", "Thermal ALD on Ru(10-15) from Ru(dmpd)2, in which the co-reactant changes", "Thermal ALD from Ru(dmpd)2 and H2O, in which the film or its face changes"], "conditions": "Ru(dmpd)2 at 10 Pa for 2 s, then H2O at 100 Pa for 10 s, each followed by 5 s in vacuum.", "method": {"slab": "The slab was cut from the crystal at rev-vdW-DF2's lattice (a = 2.711, c = 4.276 Å), and is 7.2 Å thick, with its lowest 50% of atoms held. It has narrow (0001) terraces, between steps of both close-packed sorts.", "dft": "Plane-wave PAW DFT in our DFT code. Each adsorbed fragment and each step was calculated alone on a slab about 11 to 14 Å wide. Learned potentials proposed poses and paths, and rev-vdW-DF2 gave the structures and the adsorbates' harmonic vibrations. r²SCAN+rVV10, optB88-vdW and RPBE are single points on those. optB88-vdW is close kin to rev-vdW-DF2, so their agreement shows little. RPBE has no dispersion, and can leave a molecule unbound on those structures, which acts as a false barrier to its landing, so its kinetics means little for bulky precursors.", "network": "The steps were listed by rule: the loss of each ligand, the scissions of small fragments, chosen transfers of H and of ligands, and the ways to volatile products. A step outside that list may be faster. A metal complex or silane that any of our cycles doses is taken only in the pose in which it lands, even where a step makes it on the face. Some have a form that is lower by 0.2 to about 2 eV, so such a step can be far too slow. A larger ligand breaks down only by the one or two routes that a rough search with the learned potential PET-MAD found easiest, and takes H in one order. That choice matters: for one Ru precursor, adding other cycles' carbon fragments cut the growth 7 to 600 times, and the precursor's own deposition thousands of times.", "rates": "Harmonic transition-state theory, on the adsorbates' own modes less a saddle's lowest, with those under 50 cm⁻¹ raised to that, and ideal gases with their full entropy. There's no tunnelling, and equivalent paths count once. Diffusion and a molecule's landing in its adsorbed state are assumed to have no barrier. An atom joins or leaves a solid, with no barrier, as a bare adatom. On a flat face a lone one usually lies well above the solid, so the last ligand may leave more easily at a real step or island. A metal atom can also do so with one of the face's O, as at a kink, and in a further run with one halogen. Either can give etching, which may or may not be real. Where DFT's layers of a compound film's own elements, or of Al or Zn, gather into islands, atoms also pass straight between those and the solids, which can speed etching as well as growth, though a step's values are a lone adatom's. Other atoms first have to leave theirs.", "simulation": "Our own mean-field rate equations, with 15 sites a nm² and nothing fitted to measurements, ran from the clean face for up to 100 cycles. Residues can go on building up for thousands, so even a growth that isn't marked as still changing may later fall, or stop. By-products never return, one with a metal, Si or B but no C or H leaves no faster than its vapour pressure in that functional allows (where it isn't also a reactant, and the calculated solids and 100 Pa of O2 can make it up; RPBE's is often many powers of ten above the others', and can give false etching), and the face keeps its structure. In a cycle, residues stay on top and block the face, and a solid that their chemical potentials favour is only noted. The precursor was also run by itself, on the steps that all its cycles on this face share, and once more with its metal's carbides, nitrides, oxides and phosphides free to grow and one atomic layer of the film within reach. Any carbon of its own can also become graphite, with no barrier, in a third such run, and in no other. In those three its own O, and its N except on a nitride, are crowded as its other fragments are. No other solid has a surface of its own, so the model can miss the growth of an oxide that ends a real window. The cycles ended sooner only where they repeated exactly, or were very slow to integrate. Any others are marked as still changing if their deposit varied by over 5% plus 0.005 atoms a nm² in the last 30, unless they swing. A swing's mean can depend on the time steps. Bare foreign adatoms that are under 1e-20 a site name no solid, unless the face also holds islands of them, or bare carbon chains.", "crowding": "A fragment's binding weakens as in DFT's layers of it, or of one with the same two or more atoms other than H, and steeply beyond the densest, which a small cell can make too sharp for a large ligand. Any other, and NH3, is raised by the layer's spreading pressure times its van der Waals footprint, and if it's volatile by at most its binding. Any attraction in DFT's layers is left out, unless single atoms gather into islands. A gas with a calculated vapour pressure counts as volatile above 1e-4 Pa, a sharp switch that can itself start or stop the growth. Only this cycle's own layers lend their curves, so another cycle on this face may crowd the same fragment differently. A molecule that may lie on top of the layer takes almost no room, so one that evaporates slowly can pile up past a layer. A metal complex's saddle is raised as its reactants are, and any other by the mean of its two sides. There are no hydrogen bonds between unlike species, so NH3 and H2O are hindered too much. In 5678 of our rev-vdW-DF2 calculations of a fragment or a saddle in a layer of another, made after this rule was chosen, the mean rise was 0.52 eV, and 0.80 eV by this rule, whose mean error was 0.50 eV (77% of the rises' mean size). 40% of those layers were of O, CO, Cl or F, and 75% on pure metals. A full layer can jam, since a step's products need their whole size in it, which can give a false lack of growth. Growth can be very sensitive to those sizes: making one residue 7% smaller cut one cycle's a hundredfold, and giving fragments that differ only in H their own sizes, in place of one, moved some onsets by over 200 K, in several functionals alike. The model also assumes that H crowds only H, that bare metal atoms crowd only each other, that a co-reactant's own O, N, halogen, Si, B, Al or Zn species crowd only each other (but for O beside a halide or oxide precursor), and that all the rest crowd each other. In DFT's layers those groups do crowd each other. The assumption stands in for a real layer's defects and for reactions on top of it, so the groups' amounts can add up to more than a real face holds. One further run has a single group. Where a layer was calculated in two cells, and its lone fragment binds more strongly in the wider one than in the narrower, that gain is left out, as is any smaller repulsion."}, "checks_against_measurements": ["This model missed our pass mark against published processes (70% of each outcome right, and temperatures within 50 K, better than guessing their median and 75% in order). So did an earlier version, whose cases guided its changes. It ran at its own doses, on flat faces, and is fitted to no case, but wasn't built blind to any. Growth counted, self-limited or not, at any temperature that the paper tried, unless one foreign solid stayed favoured. The figures are rev-vdW-DF2's. Its new cases are too few for a pass. Of 6 processes that grew the metal, it grew it in 3, but all of those are just old cases with one more dose. In 6 that grew an oxide or a nitride, it grew no metal, but nothing else either. For 7 precursors, its temperatures of decomposition were a mean 219 K from the published ones (42% of the absolute temperature; +162 K with its sign), or 120 K (23%; +40 K) if their carbon can become graphite, against 85 K for guessing their median. Many of the published ones are only upper bounds, and one is disputed. On the old cases, which are no test of the changes, it grew the metal in 19 of the 24 that did (RPBE in 4, and rev-vdW-DF2 in 2 if every adsorbate crowds every other), and wrongly in 3 of the 11 that didn't. It was off by 78 K (16%; +58 K) in 18 lowest reported temperatures of growth, against 47 K for guessing, and by 267 K (50%; +255 K) in 8 of decomposition, or 126 K (24%; +37 K) with graphite, against 86 K. Temperatures outside 50 to 650 °C count as those ends, and without graphite 9 of the 15 precursors didn't decompose below 650 °C. Most of the processes that grew the metal burn the ligands of Ru, Rh or Ir, and none confirms the model's growth from a chloride, or of a silicide or an aluminide.", "Against the tabulated enthalpies of 26 whole reactions of 12 precursors (halides, carbonyls and RuO₄), for each molecule of precursor, the mean absolute error was 1.57 eV (47% of the mean size) in rev-vdW-DF2, 1.59 (47%) in r²SCAN+rVV10, 1.94 (57%) in optB88-vdW and 1.76 (52%) in RPBE. Every one was too far uphill in every method, so the methods' spread doesn't show this error. VASP repeated three of them in all but RPBE, and was a further 0.05 to 0.36 eV uphill (2% to 13% of the error). In rev-vdW-DF2, 93 differences between them of over 0.3 eV (5.1 on average) were 15% off, and 95% had the right sign. So rev-vdW-DF2 missed our pass mark (0.5 eV and 15%). For 3 that burn two precursors' ligands, the mean absolute error was 5.53 eV (8.9% of the mean size) in rev-vdW-DF2, 4.46 (7.1%) in r²SCAN+rVV10, 5.67 (9.1%) in optB88-vdW and 4.88 (7.8%) in RPBE. So rev-vdW-DF2 missed our pass mark (the same).", "Against 15 barriers of small molecules on Ru, Rh, Ir and NiAl, derived from measurements (three are those of functionals that match molecular beams, one of them RPBE), the mean absolute error was 0.41 eV (46% of the mean size) in rev-vdW-DF2, 0.50 (55%) in r²SCAN+rVV10, 0.35 (39%) in optB88-vdW and 0.16 (18%) in RPBE. On average rev-vdW-DF2 put the 7 from the gas 0.56 eV (77%) too low, the 5 splittings on the surface 0.29 eV (31%) too low and the 3 recombinations 0.28 eV (22%) too high. In rev-vdW-DF2, 29 differences between them of over 0.2 eV (0.87 on average) were 58% off, and 86% had the right sign. So rev-vdW-DF2 missed our pass mark (0.2 eV and 25%, with differences under 50% off and 85% right in sign). RPBE met it. Trends between faces are barely tested. No measured case had a halogen, a precursor or a large ligand, or was on Mo or a silicide.", "Against 9 binding energies of H, O and small molecules on Ru, Rh and Ir, derived from measurements, the mean absolute error was 0.33 eV (29% of the mean size) in rev-vdW-DF2, 0.49 (43%) in r²SCAN+rVV10, 0.33 (29%) in optB88-vdW and 0.29 (25%) in RPBE. In rev-vdW-DF2, all of them were too strong. RPBE's error is mostly that of NH₃ and two alkanes, which it binds too weakly or not at all. In rev-vdW-DF2, 7 differences between them of over 0.2 eV (0.61 on average) were 25% off, and 100% had the right sign. So rev-vdW-DF2 missed our pass mark (0.2 eV and 25%, with differences under 50% off and 85% right in sign). Trends between faces are barely tested. No measured case had a halogen, a precursor or a large ligand, or was on Mo or a compound."], "this_network": {"fragments": 75, "steps": {"with a saddle": 101, "with no saddle on their lowest proposed path": 1, "with an estimated top": 2}, "layers": 11}, "how_steps_are_given": "Each functional's list is the reaction energy and the barrier (electronic, in eV), and log10 of the rate constant per second at 200, 300 and 400 °C. All are for the bare face, and count from reactants that lie apart, so crowding changes them. A rate is the constant times each reactant's coverage, and a landing's is for one site at its dose's pressure. The bonds and the prefactor are rev-vdW-DF2's, and the prefactor goes with the electronic barrier at 300 °C. The lists of fastest steps rank only scissions, chosen transfers and desorption, and not additions or most other reverse steps, which may be faster.", "cycle": {"simulation": "rev-vdW-DF2's at 300 °C", "outcome": "self-limited growth", "its last cycle's balance for each Ru atom, to two figures, without traces but with side reactions, which an endless supply of gas can make huge": "Ru(dmpd)2(g) + 11 H2O(g) → Ru(s) + Hdmpd(g) + 4.3 CO2(g) + 2.7 CO(g) + 16 H2(g)", "route": "One closed route along that cycle's net flows, for one unit of Ru. Others run beside it, so its net reaction needn't be the balance.", "net": {"reaction": "Ru(dmpd)2(g) + 7/3 H2O(g) → Ru(s) + 11/6 Hdmpd(g) + 7/6 CO2(g) + 7/3 H2(g)", "electronic energy, and free energy at 200, 300 and 400 °C with each gas at 1 bar, in eV": {"rev-vdW-DF2": [0.02, -1.97, -2.29, -2.62], "r²SCAN+rVV10": [0.31, -1.68, -2.01, -2.34], "optB88-vdW": [-0.12, -2.11, -2.44, -2.77], "RPBE": [-0.59, -2.58, -2.9, -3.23]}, "agreement": "The functionals agree on the sign at 300 °C, where they differ by up to 0.89 eV, or 37% of its mean size.", "by_other_methods": {"about": "Enthalpy at 298 K, partly from measurement. The gases and the solid's free atoms are in each method, in Gaussians, with rev-vdW-DF2's vibrations. The atoms condense by their elements' measured enthalpies of sublimation (CRC Handbook, 2000), and a compound forms from its elements in rev-vdW-DF2. It has no spin–orbit coupling, whose lowering of a heavy atom would put deposition further downhill. No rate or simulation uses it. Against the tabulated enthalpies of 12 reductions of gaseous halides and oxides by H₂, the mean absolute error was 0.46 eV (20% of the mean size) in ωB97M-V, 0.55 (23%) in ωB97M(2) and 0.35 (15%) in CCSD(T). So ωB97M-V missed our pass mark (0.5 eV and 15%). On the 26 reactions by which the slabs' methods were checked, the mean absolute error was 0.72 eV (21% of the mean size) in ωB97M-V, 0.85 (25%) in ωB97M(2) and 0.32 (9.4%) in CCSD(T). On the 3 that burn ligands, the mean absolute error was 1.68 eV (2.7% of the mean size) in ωB97M-V, 1.68 (2.7%) in ωB97M(2) and 0.32 (2.1%) in CCSD(T) (on the 1 that gave a value). No scored case had Rh or Ir.", "enthalpy_at_25_°C_eV": {"CCSD(T)": 0.18, "ωB97M-V": -0.39, "ωB97M(2)": 0.43}}}, "doses": [{"dose": "Ru(dmpd)2", "sum": "Ru(dmpd)2(g) → Ru(s) + 11/6 Hdmpd(g) + 7/12 C2*", "steps": [{"step": "Ru(dmpd)2(g) → Ru(dmpd)2*", "rev-vdW-DF2": [-4.76, 0.0, 3.7, 3.6, 3.6], "r²SCAN+rVV10": [-5.45, 0.0, 3.7, 3.6, 3.6], "optB88-vdW": [-4.5, 0.0, 3.7, 3.6, 3.6], "RPBE": [-1.31, 0.0, 3.7, 3.6, 3.6]}, {"step": "Ru(dmpd)2* → Ru(dmpd)* + dmpd*", "note": "Its top is the highest of several saddles.", "rev-vdW-DF2": [-2.25, 0.26, 10.1, 10.5, 10.7], "r²SCAN+rVV10": [-2.39, 0.33, 9.4, 9.9, 10.2], "optB88-vdW": [-2.39, 0.22, 10.5, 10.8, 11.0], "RPBE": [-2.77, 0.17, 11.0, 11.2, 11.4], "bonds_at_the_saddle": "Ru–C 2.20 Å", "log10_prefactor": 12.7}, {"step": "Ru(dmpd)* → Ru* + dmpd*", "rev-vdW-DF2": [-0.26, 0.26, 9.8, 10.3, 10.6], "r²SCAN+rVV10": [-0.3, 0.26, 9.9, 10.3, 10.7], "optB88-vdW": [-0.23, 0.25, 9.9, 10.4, 10.7], "RPBE": [-0.23, 0.39, 8.5, 9.2, 9.7], "bonds_at_the_saddle": "Ru–C 2.69 Å", "log10_prefactor": 12.6}, {"step": "dmpd* → CH3C(CH)CHC(CH2)CH3* + H*", "times": "1/6", "rev-vdW-DF2": [0.35, 0.79, 6.3, 7.6, 8.5], "r²SCAN+rVV10": [0.31, 0.82, 6.0, 7.3, 8.3], "optB88-vdW": [0.52, 0.83, 5.9, 7.3, 8.2], "RPBE": [0.62, 0.77, 6.6, 7.8, 8.7], "bonds_at_the_saddle": "C–H 1.75 Å", "log10_prefactor": 14.5}, {"step": "CH3C(CH)CHC(CH2)CH3* → CH3C(CH)CHC(CH)CH3* + H*", "times": "1/6", "rev-vdW-DF2": [-0.36, 0.34, 9.5, 10.1, 10.5], "r²SCAN+rVV10": [-0.39, 0.37, 9.2, 9.8, 10.3], "optB88-vdW": [-0.4, 0.32, 9.7, 10.2, 10.6], "RPBE": [-0.4, 0.32, 9.8, 10.3, 10.7], "bonds_at_the_saddle": "C–H 1.59 Å", "log10_prefactor": 13.1}, {"step": "CH3C(CH)CHC(CH)CH3* → CH3C(C)CHC(CH)CH3* + H*", "times": "1/6", "rev-vdW-DF2": [-0.78, 0.25, 11.8, 12.1, 12.3], "r²SCAN+rVV10": [-0.95, 0.25, 11.8, 12.1, 12.3], "optB88-vdW": [-0.5, 0.37, 10.5, 11.0, 11.4], "RPBE": [-0.29, 0.34, 10.9, 11.3, 11.6], "bonds_at_the_saddle": "C–H 1.44 Å", "log10_prefactor": 14.3}, {"step": "CH3C(C)CHC(CH)CH3* → CH3C(CH)CHC(C)CH2* + H*", "times": "1/6", "rev-vdW-DF2": [-0.34, 0.08, 12.6, 12.7, 12.7], "r²SCAN+rVV10": [-0.32, 0.08, 12.6, 12.7, 12.7], "optB88-vdW": [-0.48, 0.12, 12.2, 12.3, 12.4], "RPBE": [-0.63, 0.12, 12.2, 12.3, 12.4], "bonds_at_the_saddle": "C–H 1.42 Å", "log10_prefactor": 13.4}, {"step": "CH3C(CH)CHC(C)CH2* → CH3C(C)CHC(C)CH2* + H*", "times": "1/6", "rev-vdW-DF2": [-0.95, 0.59, 8.1, 9.0, 9.7], "r²SCAN+rVV10": [-1.08, 0.63, 7.7, 8.7, 9.4], "optB88-vdW": [-0.85, 0.65, 7.5, 8.5, 9.2], "RPBE": [-0.65, 0.65, 7.5, 8.5, 9.2], "bonds_at_the_saddle": "C–H 1.66 Å", "log10_prefactor": 14.2}, {"step": "CH3C(C)CHC(C)CH2* → CH3C(C)CH* + CH2CC*", "times": "1/6", "rev-vdW-DF2": [0.24, 1.2, 1.1, 3.3, 4.9], "r²SCAN+rVV10": [0.21, 1.31, -0.1, 2.3, 4.0], "optB88-vdW": [0.19, 1.14, 1.6, 3.8, 5.3], "RPBE": [0.02, 1.06, 2.5, 4.5, 5.9], "bonds_at_the_saddle": "C–C 2.06 Å", "log10_prefactor": 13.8}, {"step": "CH3C(C)CH* → CH2C(C)CH* + H*", "times": "1/6", "rev-vdW-DF2": [0.26, 0.79, 5.4, 6.6, 7.5], "r²SCAN+rVV10": [0.2, 0.78, 5.5, 6.7, 7.6], "optB88-vdW": [0.32, 0.89, 4.4, 5.8, 6.8], "RPBE": [0.4, 0.94, 3.8, 5.3, 6.4], "bonds_at_the_saddle": "C–H 1.50 Å", "log10_prefactor": 13.6}, {"step": "CH2C(C)CH* → CH2C(C)C* + H*", "times": "1/6", "rev-vdW-DF2": [-0.11, 0.54, 9.0, 9.8, 10.3], "r²SCAN+rVV10": [-0.21, 0.5, 9.4, 10.1, 10.6], "optB88-vdW": [-0.01, 0.66, 7.7, 8.7, 9.4], "RPBE": [0.01, 0.69, 7.4, 8.5, 9.2], "bonds_at_the_saddle": "C–H 1.65 Å", "log10_prefactor": 14.5}, {"step": "CH2C(C)C* → CHC(C)C* + H*", "times": "1/6", "rev-vdW-DF2": [0.63, 1.08, 3.4, 5.1, 6.3], "r²SCAN+rVV10": [0.61, 1.11, 3.1, 4.9, 6.1], "optB88-vdW": [0.7, 1.19, 2.2, 4.2, 5.5], "RPBE": [0.7, 1.22, 2.0, 4.0, 5.3], "bonds_at_the_saddle": "C–H 1.72 Å", "log10_prefactor": 14.7}, {"step": "CHC(C)C* → CHCC* + C*", "times": "1/6", "rev-vdW-DF2": [-1.18, 0.61, 7.2, 8.3, 9.1], "r²SCAN+rVV10": [-1.29, 0.68, 6.5, 7.8, 8.6], "optB88-vdW": [-1.16, 0.69, 6.4, 7.6, 8.5], "RPBE": [-1.2, 0.67, 6.6, 7.8, 8.6], "bonds_at_the_saddle": "C–C 1.91 Å", "log10_prefactor": 13.7}, {"step": "CH2CC* → CHCC* + H*", "times": "1/6", "rev-vdW-DF2": [0.16, 0.85, 5.6, 7.0, 8.0], "r²SCAN+rVV10": [0.1, 0.86, 5.6, 7.0, 8.0], "optB88-vdW": [0.21, 0.94, 4.7, 6.3, 7.4], "RPBE": [0.24, 0.93, 4.9, 6.4, 7.5], "bonds_at_the_saddle": "C–H 1.56 Å", "log10_prefactor": 14.5}, {"step": "CHCC* → C2* + CH*", "times": "1/3", "rev-vdW-DF2": [-0.59, 1.07, 2.0, 3.9, 5.2], "r²SCAN+rVV10": [-0.72, 1.1, 1.6, 3.6, 5.0], "optB88-vdW": [-0.48, 1.13, 1.3, 3.3, 4.8], "RPBE": [-0.44, 1.18, 0.7, 2.9, 4.4], "bonds_at_the_saddle": "C–C 2.01 Å", "log10_prefactor": 13.3}, {"step": "CH* → C* + H*", "times": "1/3", "rev-vdW-DF2": [-0.01, 0.87, 5.1, 6.5, 7.5], "r²SCAN+rVV10": [-0.07, 0.88, 5.0, 6.5, 7.5], "optB88-vdW": [0.03, 0.93, 4.4, 6.0, 7.1], "RPBE": [0.01, 0.92, 4.6, 6.1, 7.2], "bonds_at_the_saddle": "C–H 1.57 Å", "log10_prefactor": 14.2}, {"step": "dmpd* + H* → Hdmpd*", "times": "11/6", "rev-vdW-DF2": [0.65, 0.83, 3.9, 5.5, 6.6], "r²SCAN+rVV10": [0.75, 0.89, 3.2, 4.9, 6.1], "optB88-vdW": [0.56, 0.86, 3.6, 5.2, 6.4], "RPBE": [0.43, 0.79, 4.3, 5.8, 6.9], "bonds_at_the_saddle": "C–H 1.53 Å", "log10_prefactor": 12.8}, {"step": "Hdmpd* → Hdmpd(g)", "times": "11/6", "rev-vdW-DF2": [3.23, 3.23, -15.3, -9.4, -5.2], "r²SCAN+rVV10": [3.68, 3.68, -20.1, -13.3, -8.6], "optB88-vdW": [3.18, 3.18, -14.7, -8.9, -4.8], "RPBE": [1.56, 1.56, 2.4, 5.3, 7.2], "log10_prefactor": 19.0}, {"step": "2 C* → C2*", "times": "1/4", "rev-vdW-DF2": [-0.15, 1.61, -4.4, -1.4, 0.7], "r²SCAN+rVV10": [-0.09, 1.7, -5.4, -2.3, 0.0], "optB88-vdW": [-0.25, 1.46, -2.9, -0.1, 1.8], "RPBE": [-0.17, 1.54, -3.7, -0.8, 1.2], "bonds_at_the_saddle": "C–C 2.25 Å", "log10_prefactor": 12.7}, {"step": "Ru* → Ru(s)", "reaction_energy_eV": {"rev-vdW-DF2": -0.42, "r²SCAN+rVV10": -0.42, "optB88-vdW": -0.39, "RPBE": -0.36}}]}, {"dose": "H2O", "sum": "7/3 H2O(g) + 7/12 C2* → 7/6 CO2(g) + 7/3 H2(g)", "steps": [{"step": "H2O(g) → H2O*", "times": "7/3", "rev-vdW-DF2": [-0.84, 0.0, 5.3, 5.2, 5.2], "r²SCAN+rVV10": [-1.0, 0.0, 5.3, 5.2, 5.2], "optB88-vdW": [-0.83, 0.0, 5.3, 5.2, 5.2], "RPBE": [-0.41, 0.0, 5.3, 5.2, 5.2]}, {"step": "H2O* → OH* + H*", "times": "7/3", "rev-vdW-DF2": [-0.83, 0.5, 8.8, 9.4, 9.8], "r²SCAN+rVV10": [-0.91, 0.54, 8.4, 9.0, 9.5], "optB88-vdW": [-0.84, 0.55, 8.3, 9.0, 9.5], "RPBE": [-0.77, 0.69, 6.8, 7.7, 8.4], "bonds_at_the_saddle": "O–H 1.33 Å", "log10_prefactor": 13.8}, {"step": "OH* → H* + O*", "times": "7/3", "rev-vdW-DF2": [-0.39, 0.87, 5.5, 6.8, 7.7], "r²SCAN+rVV10": [-0.43, 0.95, 4.7, 6.1, 7.1], "optB88-vdW": [-0.38, 0.94, 4.7, 6.1, 7.2], "RPBE": [-0.34, 1.01, 4.0, 5.6, 6.7], "bonds_at_the_saddle": "O–H 1.42 Å", "log10_prefactor": 14.4}, {"step": "C2* + O* → CCO*", "times": "7/12", "rev-vdW-DF2": [0.94, 2.08, -9.1, -5.3, -2.5], "r²SCAN+rVV10": [1.05, 2.27, -11.1, -6.9, -3.9], "optB88-vdW": [0.93, 2.06, -9.0, -5.1, -2.4], "RPBE": [0.85, 2.01, -8.4, -4.7, -2.0], "bonds_at_the_saddle": "C–O 1.93 Å", "log10_prefactor": 13.0}, {"step": "CCO* → CO* + C*", "times": "7/12", "rev-vdW-DF2": [-0.47, 0.57, 8.2, 9.2, 9.9], "r²SCAN+rVV10": [-0.55, 0.64, 7.4, 8.6, 9.4], "optB88-vdW": [-0.4, 0.54, 8.5, 9.5, 10.2], "RPBE": [-0.33, 0.44, 9.6, 10.4, 10.9], "bonds_at_the_saddle": "C–C 1.89 Å", "log10_prefactor": 14.2}, {"step": "C* + O* → CO*", "times": "7/12", "rev-vdW-DF2": [0.33, 1.22, -0.2, 2.0, 3.6], "r²SCAN+rVV10": [0.4, 1.34, -1.5, 1.0, 2.7], "optB88-vdW": [0.28, 1.19, 0.2, 2.4, 3.9], "RPBE": [0.35, 1.28, -0.9, 1.5, 3.2], "bonds_at_the_saddle": "C–O 1.93 Å", "log10_prefactor": 12.8}, {"step": "CO* + O* → CO2*", "times": "7/6", "rev-vdW-DF2": [0.99, 1.53, -3.2, -0.3, 1.6], "r²SCAN+rVV10": [1.0, 1.62, -4.2, -1.2, 0.9], "optB88-vdW": [0.97, 1.52, -3.1, -0.3, 1.7], "RPBE": [0.99, 1.55, -3.4, -0.5, 1.5], "bonds_at_the_saddle": "O–C 1.83 Å", "log10_prefactor": 13.1}, {"step": "CO2* → CO2(g)", "times": "7/6", "rev-vdW-DF2": [1.19, 1.19, 3.8, 6.0, 7.5], "r²SCAN+rVV10": [1.48, 1.48, 0.7, 3.4, 5.3], "optB88-vdW": [1.13, 1.13, 4.4, 6.5, 7.9], "RPBE": [0.19, 0.19, 13.0, 13.1, 13.1], "log10_prefactor": 16.4}, {"step": "2 H* → H2*, with no saddle by assumption", "times": "7/3", "note": "Many starts of H2* fell apart as they relaxed on the learned potential PET-MAD, so the simulation lets it split and rejoin with no saddle, beside any path that has one. DFT didn't test that.", "reaction_energy_eV": {"rev-vdW-DF2": 0.68, "r²SCAN+rVV10": 0.75, "optB88-vdW": 0.67, "RPBE": 0.64}}, {"step": "H2* → H2(g)", "times": "7/3", "rev-vdW-DF2": [0.61, 0.61, 7.9, 9.0, 9.7], "r²SCAN+rVV10": [0.76, 0.76, 6.3, 7.6, 8.5], "optB88-vdW": [0.55, 0.55, 8.5, 9.5, 10.1], "RPBE": [0.41, 0.41, 10.0, 10.7, 11.1], "log10_prefactor": 14.3}]}]}, "competing_reactions": {"fastest_steps_of_each_reactant_and_ligand": {"Ru(dmpd)2*": [{"step": "Ru(dmpd)2* → Ru(CH3C(CH)CHC(CH2)CH3)(dmpd)* + H*", "rev-vdW-DF2": [-1.43, 0.11, 12.8, 12.8, 12.8], "r²SCAN+rVV10": [-1.58, 0.15, 12.4, 12.5, 12.6], "optB88-vdW": [-1.47, 0.13, 12.5, 12.6, 12.7], "RPBE": [-1.51, 0.09, 13.0, 13.0, 13.0], "bonds_at_the_saddle": "C–H 1.39 Å", "log10_prefactor": 13.8}, {"step": "Ru(dmpd)2* → Ru(dmpd)* + dmpd*", "values": "as above"}, {"step": "Ru(dmpd)2* → Ru(CH3C(CH2)CHC(CH2)CH2)(dmpd)* + H*", "rev-vdW-DF2": [-1.42, 0.75, 5.8, 7.0, 7.8], "r²SCAN+rVV10": [-1.6, 0.79, 5.4, 6.6, 7.5], "optB88-vdW": [-1.44, 0.78, 5.5, 6.7, 7.6], "RPBE": [-1.55, 0.64, 7.0, 7.9, 8.6], "bonds_at_the_saddle": "C–H 1.44 Å", "log10_prefactor": 13.6}, {"step": "Ru(dmpd)2* → Ru(dmpd)2(g)", "rev-vdW-DF2": [4.76, 4.76, -34.1, -25.0, -18.6], "r²SCAN+rVV10": [5.45, 5.45, -41.4, -31.0, -23.8], "optB88-vdW": [4.5, 4.5, -31.3, -22.7, -16.7], "RPBE": [1.31, 1.31, 2.7, 5.4, 7.2], "log10_prefactor": 16.9}], "H2O*": [{"step": "H2O* → OH* + H*", "values": "as above"}, {"step": "H2O* + O* → 2 OH*", "rev-vdW-DF2": [-0.44, 0.48, 7.6, 8.2, 8.7], "r²SCAN+rVV10": [-0.48, 0.53, 7.1, 7.8, 8.4], "optB88-vdW": [-0.46, 0.45, 7.9, 8.5, 8.9], "RPBE": [-0.44, 0.71, 5.1, 6.2, 7.0], "bonds_at_the_saddle": "O–H 1.22 Å, H–O 1.23 Å", "log10_prefactor": 12.5}, {"step": "H2O* → H2O(g)", "rev-vdW-DF2": [0.84, 0.84, 6.6, 8.0, 9.0], "r²SCAN+rVV10": [1.0, 1.0, 4.9, 6.6, 7.8], "optB88-vdW": [0.83, 0.83, 6.7, 8.1, 9.0], "RPBE": [0.41, 0.41, 11.2, 11.8, 12.2], "log10_prefactor": 15.4}], "dmpd*": [{"step": "dmpd* → CH3C(CH)CHC(CH2)CH3* + H*", "values": "as above"}, {"step": "dmpd* → CH3C(CH2)CHC(CH2)CH2* + H*", "rev-vdW-DF2": [-0.07, 0.77, 6.0, 7.2, 8.1], "r²SCAN+rVV10": [-0.17, 0.78, 5.9, 7.1, 8.0], "optB88-vdW": [0.03, 0.84, 5.2, 6.5, 7.5], "RPBE": [0.08, 0.9, 4.6, 6.0, 7.1], "log10_prefactor": 13.9}]}, "the_precursor_alone": {"about": "One dose and purge of the precursor on the clean face at 400 °C, in rev-vdW-DF2's simulation.", "gases_given_off_less_taken_up_per_nm2": {"H2(g)": 14, "Ru(dmpd)2(g)": -1.4, "Hdmpd(g)": 0.16}, "left_on_each_nm2": {"C2*": 8.9}, "one_of_its_routes": "Ru(dmpd)2(g) → Ru(s) + 11 H2(g) + 7 C2*", "steps": [{"step": "Ru(dmpd)2(g) → Ru(dmpd)2*", "values": "as above"}, {"step": "Ru(dmpd)2* → Ru(CH3C(CH)CHC(CH2)CH3)(dmpd)* + H*", "values": "as above"}, {"step": "Ru(CH3C(CH)CHC(CH2)CH3)(dmpd)* → Ru(dmpd)* + CH3C(CH)CHC(CH2)CH3*", "rev-vdW-DF2": [-0.47, 1.1, 1.9, 4.0, 5.5], "r²SCAN+rVV10": [-0.51, 1.23, 0.6, 2.9, 4.5], "optB88-vdW": [-0.4, 1.08, 2.2, 4.2, 5.6], "RPBE": [-0.64, 0.8, 5.1, 6.6, 7.7], "bonds_at_the_saddle": "Ru–C 3.05 Å", "log10_prefactor": 13.7}, {"step": "Ru(dmpd)* → Ru* + dmpd*", "values": "as above"}, {"step": "dmpd* → CH3C(CH)CHC(CH2)CH3* + H*", "values": "as above"}, {"step": "CH3C(CH)CHC(CH2)CH3* → CH3C(CH)CHC(CH)CH3* + H*", "times": "2", "values": "as above"}, {"step": "CH3C(CH)CHC(CH)CH3* → CH3C(C)CHC(CH)CH3* + H*", "times": "2", "values": "as above"}, {"step": "CH3C(C)CHC(CH)CH3* → CH3C(CH)CHC(C)CH2* + H*", "times": "2", "values": "as above"}, {"step": "CH3C(CH)CHC(C)CH2* → CH3C(C)CHC(C)CH2* + H*", "times": "2", "values": "as above"}, {"step": "CH3C(C)CHC(C)CH2* → CH3C(C)CH* + CH2CC*", "times": "2", "values": "as above"}, {"step": "CH3C(C)CH* → CH2C(C)CH* + H*", "times": "2", "values": "as above"}, {"step": "CH2C(C)CH* → CH2C(C)C* + H*", "times": "2", "values": "as above"}, {"step": "CH2C(C)C* → CHC(C)C* + H*", "times": "2", "values": "as above"}, {"step": "CHC(C)C* → CHCC* + C*", "times": "2", "values": "as above"}, {"step": "CH2CC* → CHCC* + H*", "times": "2", "values": "as above"}, {"step": "CHCC* → C2* + CH*", "times": "4", "values": "as above"}, {"step": "CH* → C* + H*", "times": "4", "values": "as above"}, {"step": "2 C* → C2*", "times": "3", "values": "as above"}, {"step": "2 H* → H2*, with no saddle by assumption", "times": "11", "values": "as above"}, {"step": "H2* → H2(g)", "times": "11", "values": "as above"}, {"step": "Ru* → Ru(s)", "values": "as above"}]}, "by_thermodynamics": {"about": "Each reactant's most favourable overall reaction by itself or with the film, whatever its rate, among the calculated solids and this network's gases, by rev-vdW-DF2's free energy at 300 °C.", "Ru(dmpd)2": {"reaction": "Ru(dmpd)2(g) → Ru(s) + 17/2 C(s) + 11/2 CH4(g)", "electronic energy, and free energy at 200, 300 and 400 °C with each gas at 1 bar, in eV": {"rev-vdW-DF2": [-5.66, -8.75, -9.32, -9.88], "r²SCAN+rVV10": [-5.77, -8.85, -9.43, -9.98], "optB88-vdW": [-5.76, -8.85, -9.42, -9.97], "RPBE": [-5.35, -8.43, -9.01, -9.56]}, "agreement": "The functionals agree on the sign at 300 °C, where they differ by up to 0.42 eV, or 5% of its mean size."}, "H2O": "none"}, "decomposition_in_the_gas": {"method": "Single points in Gaussian bases in our DFT code, on PBE0-D3(BJ) structures, for the single steps that a search with the learned potential OrbMol-v2 found likeliest. Saddles have transition-state theory's rates, and bonds that break without one a ceiling, from rejoining at every collision. The rates are for 10 Pa of the vapour in 100 Pa of N2, and are forward ones alone, so less is lost where the products rejoin. Surfaces, chains and routes of several steps aren't counted, and can be far faster. Against 5 measured rates of silanes' and aluminium alkyls' eliminations at high pressure, the rates were off by a mean factor of 18.1 in ωB97M-V, 19.8 in PBE0-D3(BJ) and 86.0 in r²SCAN-D4. As free-energy barriers, in ωB97M-V, 8 differences between them of over 0.2 eV (0.68 on average) were 29% off, and 100% had the right sign. So ωB97M-V missed our pass mark (tenfold, with differences under 50% off and 85% right in sign). No transition metal's rate was checked, nor the slowing at low pressure. These rates aren't in the simulation.", "Ru(dmpd)2": {"fastest_at_400_°C": "Ru(dmpd)2 → Ru(CH3C(CH2)CHC(CH2)CH2) + Hdmpd", "log10 of a ceiling on the calculated channels' forward rate per second at 200, 300 and 400 °C": {"ωB97M-V": [-21.6, -14.0, -8.7], "PBE0-D3(BJ)": [-21.3, -13.8, -8.5], "r²SCAN-D4": [-21.9, -14.2, -8.9], "ωB97M(2)": [-26.0, -18.2, -12.5], "CCSD(T)": [-24.2, -16.2, -10.5]}}, "H2O": {"fastest_at_400_°C": "H2O → OH + H", "log10 of a ceiling on the calculated channels' forward rate per second at 200, 300 and 400 °C": {"ωB97M-V": [-45.4, -36.0, -29.4], "PBE0-D3(BJ)": [-44.1, -35.0, -28.5], "r²SCAN-D4": [-44.1, -34.9, -28.5], "ωB97M(2)": [-45.7, -36.3, -29.6], "CCSD(T)": [-45.7, -36.3, -29.6]}}}}, "simulated_growth": {"about": "Simulated every 25 °C. Growth is the metal's atoms a nm² in the last cycle, and counts from 0.15. It's unlimited, as in chemical vapour deposition, if it's over 30 or if a dose of the precursor by itself still deposits over a quarter as much after 200 to 1,900 s of it, on the shared steps, which lack any traps or routes that this cycle's add. That deposit may then still be changing, by tenfold or more. What one reactant deposits otherwise is named at about that share, and etching is a net loss of the metal. Such rates assume an endless supply of gas. Self-limited growth needn't be saturated, since the cycle may clear the residues that stop a reactant by itself. A window is where growth is self-limited, the metal's share of the deposit is within 9 at.% of the film's, the precursor doesn't go on depositing with its residues, and no foreign solid is named. One is named only if it's favoured at the end of every dose (in unlimited growth, of the precursor's), among the elements and the incomplete set of compounds, nearly all binary, that were calculated. The face also has to hold over one atom a nm² of each of its foreign elements, even if only in whole ligands, so a solid may be favoured within a window too. Of several, the one that gains most for each of its atoms is named, though another may be more stable. Wherever growth passed those tests as self-limited, up to five cycles were also run with the precursor's dose 100 times as long, and likewise with that of any co-reactant with Al or Zn. The precursor's part of a deposit is its metal, and that co-reactant's is all the rest. Unless that part was then under 4.5 atoms a nm², or under 7.5 times the usual growth, whole runs followed with the dose 10 and 100 times as long, and one that swings gives its mean. A rise from one length to the next is steep if each usual dose's length adds over 0.15 atoms a nm², and over a quarter of the usual growth. Growth doesn't count as self-limited where that part passes 45 atoms a nm² (80 for the precursor on a metal, with a co-reactant of Si or B, or with one of Al or Zn where the precursor alone deposits under 0.15) with or after a steep rise, even if it then levels off. Where the hundredfold dose gave under 45, but over 13.5 and over 22.5 times the usual growth, a dose 1,000 times as long was run too, which counts only if its own rise is steep. All those runs start from the clean face, which a longer dose can poison sooner, so a rise can be missed. The amounts are given up to 400 °C, and not for the further runs. All four functionals put every checked deposition from a halide, a carbonyl or RuO4 too far uphill, by about half of its enthalpy's mean size, so a lack of growth, or etching, may be false even where they agree.", "doubt": "In the model all sites are alike, and each fragment and top has the best place that was found, so on this face every site can act as the step's edge, and the terraces have no paths of their own. As the precursor lands, a ligand already lets go of much of its hold on the metal, so its binding includes that, and its first barriers aren't those of the whole molecule. Whether a search finds such a form is partly chance, and can make similar precursors' binding differ by over 2 eV. The precursor's carbon has no sink in the model's main runs, so any that stays shuts the face, and limits the growth by assumption. A lack of deposition by the precursor alone, or a window's upper end, is therefore no sign that it's stable. In the other limit, if its carbon can also become graphite with no barrier, which may be too easy, the precursor alone first goes on depositing at 175 °C in rev-vdW-DF2. Only bare C atoms and chains become graphite, so any other fragments can jam the face, and delay that by over 100 K.", "rev-vdW-DF2": {"outcomes": {"50 to 175 °C": "no growth of Ru", "200 to 650 °C": "self-limited growth"}, "°C": [100, 150, 200, 250, 300, 350, 400], "Ru in a cycle": [0, 0.015, 1.6, 5.2, 4.0, 2.7, 2.1], "Ru from the precursor alone, with no sink for its carbon": [0.0058, 0, 0, 0, 0, 0, 0], "Ru from the precursor alone, if its residues can form solids, and its carbon graphite, with no barrier": [0.0087, 0, 6.5, 6.1, 17, 140, 960], "C left in broken ligands by its first dose": [10, 17, 17, 17, 18, 18, 18], "at_175_°C_where_the_cycles_give_no_growth": {"left_on_each_nm2": {"O*": 11, "CHCC*": 3.4, "C2*": 1.3, "CH2C(C)CCCH*": 0.62}, "most_limiting_step": "C2* + O* → CCO*, in the dose and purge of H2O. Its barrier on the bare face is 2.08 eV. Made ten times faster both ways, it raises the growth a few cycles later from 0.14 to 1.7, the most of 34 tried that pile up no residue. Over the last 20 of 200 more cycles the mean growth is 1.7 with that haste, and 0.14 without."}}, "r²SCAN+rVV10": {"outcomes": {"50 to 200 °C": "no growth of Ru", "225 to 650 °C": "self-limited growth"}, "°C": [100, 150, 200, 250, 300, 350, 400], "Ru in a cycle": [0.011, 0, 0.045, 1.9, 5.2, 4.4, 3.1], "Ru from the precursor alone, with no sink for its carbon": [0.016, 0, 0, 0, 0, 0, 0], "Ru from the precursor alone, if its residues can form solids, and its carbon graphite, with no barrier": [0.012, 0, 0.099, 5.6, 7.2, 28, 200], "C left in broken ligands by its first dose": [8.2, 12, 18, 18, 18, 18, 18], "at_200_°C_where_the_cycles_give_no_growth": {"left_on_each_nm2": {"O*": 12, "CHCC*": 2.2, "H*": 2.1, "C2*": 1.6}, "most_limiting_step": "C2* + O* → CCO*, in the dose and purge of H2O. Its barrier on the bare face is 2.27 eV. Made ten times faster both ways, it raises the growth a few cycles later from 0.045 to 0.25, the most of 33 tried that pile up no residue. Over the last 20 of 200 more cycles the mean growth is 0.25 with that haste, and 0.046 without."}}, "optB88-vdW": {"outcomes": {"50 to 150 °C": "no growth of Ru, with solid RuO2 favoured", "175 to 650 °C": "self-limited growth"}, "°C": [100, 150, 200, 250, 300, 350, 400], "Ru in a cycle": [0, 0, 2.1, 4.4, 3.2, 2.3, 2.1], "Ru from the precursor alone, with no sink for its carbon": [0, 0, 0, 0, 0, 0, 0], "Ru from the precursor alone, if its residues can form solids, and its carbon graphite, with no barrier": [0, 0.014, 6.3, 4.8, 8.6, 65, 480], "still_changing_in_the_last_cycle": "50 °C", "earlier_cycles_that_did_grow_where_the_last_doesn't,_if_ten_or_more": {"50 °C": 25}, "C left in broken ligands by its first dose": [17, 18, 18, 18, 18, 18, 18], "at_150_°C_where_the_cycles_give_no_growth": {"left_on_each_nm2": {"O*": 12, "CHCC*": 4.8, "CH2C(C)CCCH*": 0.44, "H*": 0.091}, "most_limiting_step": "CHCC* → C2* + CH*, in the dose and purge of H2O. Its barrier on the bare face is 1.13 eV. Made ten times faster both ways, it raises the growth a few cycles later from 0.0035 to 0.029, the most of 34 tried that pile up no residue. Over the last 20 of 200 more cycles the mean growth is 0.032 with that haste, and 0.0034 without."}}, "RPBE": {"outcomes": {"50 to 125 °C": "no growth of Ru, with solid C favoured", "150 to 175 °C": "no growth of Ru", "200 °C": "no growth of Ru, with solid C favoured", "225 to 300 °C": "no growth of Ru", "325 to 650 °C": "self-limited growth"}, "°C": [100, 150, 200, 250, 300, 350, 400], "Ru in a cycle": [0.0075, 0, 0, 0.014, 0.11, 0.59, 1.2], "Ru from the precursor alone, with no sink for its carbon": [0, 0, 0, 0, 0, 0, 0], "Ru from the precursor alone, if its residues can form solids, and its carbon graphite, with no barrier": [0, 0, 0.61, 1.7, 8.5, 390, 1000], "still_changing_in_the_last_cycle": "100 °C", "C left in broken ligands by its first dose": [18, 18, 17, 17, 17, 16, 13], "at_300_°C_where_the_cycles_give_no_growth": {"left_on_each_nm2": {"C2*": 5.5, "O*": 3.0}, "most_limiting_step": "H2O* → OH* + H*, in the dose and purge of H2O. Its barrier on the bare face is 0.69 eV. Made ten times faster both ways, it raises the growth a few cycles later from 0.11 to 0.36, the most of 24 tried that pile up no residue. Over the last 20 of 200 more cycles the mean growth is 0.36 with that haste, and 0.11 without."}}, "rev-vdW-DF2, if every adsorbate crowds every other": {"50 to 150 °C": "no growth of Ru, with solid C favoured", "175 °C": "no growth of Ru", "200 °C": "no growth of Ru, with solid RuO2 favoured", "225 °C": "self-limited growth, with solid C favoured", "250 to 325 °C": "no growth of Ru", "350 °C": "self-limited growth", "375 to 500 °C": "no growth of Ru, with solid RuO2 favoured", "525 to 650 °C": "no growth of Ru"}}, "one_simulated_cycle": {"about": "Cycle 3 of rev-vdW-DF2's simulation at 300 °C, on each nm². Only the largest amounts are given.", "doses": [{"dose": "Ru(dmpd)2", "gases_given_off_less_taken_up": {"H2(g)": 19, "CO(g)": 9.4, "Hdmpd(g)": 4.0, "Ru(dmpd)2(g)": -4.0, "H2O(g)": 0.96, "CO2(g)": 0.94}, "left_after_its_purge": {"C2*": 8.8}}, {"dose": "H2O", "gases_given_off_less_taken_up": {"H2(g)": 46, "H2O(g)": -46, "CO2(g)": 16, "CO(g)": 1.3}, "left_after_its_purge": {"O*": 12}}]}, "simulated_window_up_to_400_°C": {"rev-vdW-DF2": "200 to 400 °C", "r²SCAN+rVV10": "225 to 400 °C", "optB88-vdW": "175 to 400 °C", "RPBE": "325 to 400 °C", "agreement": "All have one, and share 325 to 400 °C.", "rev-vdW-DF2, if every adsorbate crowds every other": "350 °C", "what the precursor's own deposition leaves of each window if its carbon can also become graphite with no barrier": {"rev-vdW-DF2": "none", "r²SCAN+rVV10": "none", "optB88-vdW": "175 °C", "RPBE": "none"}, "caveat": "Within rev-vdW-DF2's window, a long dose of the precursor by itself favours solid C. It might go on decomposing on that solid, which the model can't show, so a real window may end far lower.", "solids_within_a_cycle": "At 300 °C rev-vdW-DF2 favours solid C after Ru(dmpd)2, by 0.64 eV an atom; and RuO2 after H2O, by 0.13 eV an atom. The model keeps such atoms on top, for another dose to remove, so a real film may be less pure, or that solid."}}